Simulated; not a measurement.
{"formula": "MgMoO4", "space_group": "C2/c", "property": "electric field gradients and quadrupole couplings", "method": {"name": "r²SCAN+rVV10", "program": "dft", "known_error": "In our tests on 74 crystals, 83 quadrupole couplings of various elements lay typically 10% from the measured ones, and within 25% four times in five, though small ones can be far off."}, "notes": ["The gradients are for atoms at rest. Vzz is the tensor's principal value of largest size. A coupling is the size of eQVzz/h, for the isotope's tabulated quadrupole moment Q (Stone, IAEA, INDC(NDS)-0833, 2021). A site's number counts its element's sites in the structure's order.", "The remaining notes are on the crystal's structure and ground state.", "In a wide-gap oxide of Ti, V, Nb, Ta, Mo or W, the gap in r²SCAN+rVV10 is typically 0 to 15% below the measured edge of absorption, by our tests."], "caution": "Some of these results are doubtful; see the notes after them.", "values": {"sites": {"Mg": {"Vzz_1e21_V_per_m2": 0.94, "asymmetry": 0.32, "Vzz_axis": "along b", "isotope": "25Mg", "quadrupole_coupling_size_MHz": 4.52, "highest_NQR_line_MHz": 1.33}, "Mo": {"Vzz_1e21_V_per_m2": 13.2, "asymmetry": 0.47, "isotope": "95Mo", "quadrupole_coupling_size_MHz": 7.0, "highest_NQR_line_MHz": 2.02}, "O1": {"Vzz_1e21_V_per_m2": 0.6, "asymmetry": 0.82, "isotope": "17O", "quadrupole_coupling_size_MHz": 0.369, "highest_NQR_line_MHz": 0.1}, "O2": {"Vzz_1e21_V_per_m2": 4.1, "asymmetry": 0.57, "isotope": "17O", "quadrupole_coupling_size_MHz": 2.54, "highest_NQR_line_MHz": 0.721}}}, "structure": {"cell": {"a": 6.279, "b": 12.014, "c": 4.828, "beta": 130.02}, "sites": [["Mg", "4e", 0, 0.0901, 0.25], ["Mo", "4e", 0, 0.5992, 0.25], ["O", "8f", 0.2171, 0.3175, 0.7317], ["O", "8f", 0.2441, 0.4587, 0.2203]], "relaxed_in": "r²SCAN+rVV10", "starting_structure": "a calculated one from the Alexandria database"}, "ground_state": {"method": "r²SCAN+rVV10", "program": "dft", "energy_above_hull_meV_per_atom": 45, "magnetic_order": "none"}, "notes_on_the_results": {"notes": ["Where the asymmetry is near 1, Vzz's sign and axis say little.", "The remaining notes are on the crystal's structure and ground state.", "The crystal lies 45 meV per atom above another structure of this formula, one built by analogy with a form of ZnMoO₄, in space group P2/c.", "Another structure of this formula, a measured one (COD 2300504) in space group C2/m, lies 27 meV per atom below the crystal."]}, "run_times": {"this_property": ["r²SCAN+rVV10 single point with electric field gradients (12 atoms, 252 k-points): 7 s on 16 vCPUs (AMD EPYC)."]}}